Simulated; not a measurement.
{"formula": "LaYRhPd", "space_group": "Amm2", "property": "optical response and colour of a metal", "method": {"name": "r²SCAN", "program": "dft", "known_error": "In our tests on 21 metals, its reflectance near 633 nm missed the measured one by 4 percentage points in the median, but by 19 to 28 in copper, TiN and AuAl₂, and in an earlier test by 38 in VN."}, "notes": ["The spectrum is that of independent particles, without local fields or spin–orbit coupling. The free electrons' damping isn't calculated, but taken as 0.1 eV. The transitions between bands are smeared by 0.1 eV, and their lifetimes, which would smooth peaks and dips, are left out.", "A reflectance is a flat surface's at normal incidence, and the colour is that of its mirror reflection in daylight. They and ε are means over polarisations. The film is free-standing and has that mean ε, and the sunlight is AM1.5G. The sphere is far smaller than the wavelength, and a value for a range is a mean over photon energy. The dip is the lowest clear local minimum from 390 to 750 nm, and its place is only rough.", "r²SCAN misplaces the f levels of La, so the transitions from or to them are unreliable.", "The lowest plasmon is taken as the first energy at which ε₁ rises through zero with an ε₂ under 2, or under 5 if that zero is sharp. The strongest peak of energy loss can lie far higher. Over 8 eV ε₁ often grazes zero, so the plasmon can be many eV wide, and another zero could have counted. Its energy hasn't been tested against measurement."], "values": {"unscreened_plasma_energy_of_free_electrons_eV": 3.96, "least_unscreened_plasma_energy_over_polarisations_eV": 3.33, "polarisation_of_plasmon_and_onset": "along a", "lowest_plasmon_eV": 10.74, "interband_onset_eV": null, "reflectance_percent": {"450 nm": 49, "550 nm": 53, "633 nm": 54, "650 nm": 54}, "permittivity_at_633_nm": {"ε1": 2.0, "ε2": 21}, "dip_in_reflectance": {"wavelength_nm": 410, "reflectance_percent": 44}, "interband_ε2": {"0.5 eV": 34, "0.75 eV": 31, "1 eV": 33, "1.25 eV": 25, "1.5 eV": 20, "2 eV": 21, "3 eV": 12, "5 eV": 7.4}, "colour_CIELAB": {"L*": 78, "a*": 0, "b*": 4, "C*": 4}, "sunlight_absorbed_by_an_opaque_piece_percent": 45, "daylight_through_a_10_nm_film_percent": 24, "width_of_hyperbolic_range_eV": 0.0, "absorption_of_a_small_sphere_in_water_um2_per_um3": {"400 to 700 nm": 17, "700 to 1350 nm": 5.4}, "mean_interband_ε2_from_800_to_2500_nm": 28}, "structure": {"cell": {"a": 4.53, "b": 3.839, "c": 10.593}, "sites": [["La", "2a", 0, 0, 0], ["Y", "2b", 0.5, 0, 0.2806], ["Rh", "2a", 0, 0, 0.7441], ["Pd", "2b", 0.5, 0, 0.5663]], "relaxed_in": "r²SCAN", "starting_structure": "a calculated one from the Alexandria database"}, "ground_state": {"method": "r²SCAN", "program": "dft", "energy_above_hull_meV_per_atom": 31, "magnetic_order": "none"}, "notes_on_the_results": {"notes": ["The free electrons' plasma energy is 3.96 eV (4.4 along a, 4.1 along b and 3.3 along c). The plasmon is given for light polarised along a, where the crystal conducts best. That polarisation's ε₁ first rises through zero at 2.34 eV, but with an ε₂ of 13 that is too damped to count as a plasmon. The lowest zero that is sharp, or has little loss, is the plasmon at 10.74 eV.", "Up to 8 eV, the mean ε₂ of the transitions between bands has a local peak of 37 at 0.9 eV. For light polarised along a, the ε₂ of the transitions between bands is already over 1 at 0.3 eV, the lowest energy that is looked at, so no onset is given. A clear window, in which it stays under 1 just above the plasmon, is looked for only where the plasmon lies under 5 eV.", "At 633 nm, by axis, ε is −1.6 + 18i along a, −1.2 + 17i along b and 8.9 + 29i along c. Depending on the polarisation, it reflects 54% along a, 52% along b and 56% along c, a contrast of 4 points.", "The absorption of a small sphere of it in water has no strong, clear peak between 0.5 and 5 eV, but rises to 72 μm² per μm³ by 5 eV. The sphere's plasmon needs ε₁ near −3.5 and a small ε₂.", "From 0.65 eV to 2.20 eV, ε₁ is negative for one polarisation and positive for another, and that is the widest of several such stretches. But to count as hyperbolic it has to be larger in size than ε₂ in both, and no such range is 0.05 eV wide. Within that stretch it comes nearest at 1.28 eV, where ε is −9.6 + 26i along a, −5.7 + 23i along b and 10 + 25i along c."]}, "run_times": {"this_property": ["r²SCAN single point with independent-particle optics (4 atoms, 672 k-points, 336-point k-mesh for the optics, 84 bands, k·p interpolation between the k-points): 60 s on 4 vCPUs (AMD EPYC)."]}}